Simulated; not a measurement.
{"formula": "Ba3V2O8", "space_group": "R-3m", "property": "core-level binding energy in X-ray photoemission", "of": {"line": "V 2p3/2"}, "method": {"name": "HSE06 without the valence electrons' spin–orbit coupling, with a core electron taken out of one atom in a supercell of 52 atoms, and the valence electrons relaxed (ΔSCF)", "program": "dft", "known_error": "In our tests without moments, this calculation in HSE06 put 15 measured lines of elements past Ti too low by 0.4 to 2.8 eV, so only differences between one element's crystals should be set against measurements."}, "notes": ["The hole leaves the supercell charged. The DFT code adds 0.60 eV for its periodic images, with the electrons' permittivity of 3.7 that it gives in r²SCAN.", "Counted from the valence band's top, an energy tells as much of that top as of the atom's charge, and a spectrum that is counted from the Fermi level would lie higher.", "The energies are the calculation's own, with no measured line to set their scale. In the supercell, the DFT code's search for a lower state of the electrons was off. Satellites, vibrations and surfaces are left out.", "The remaining notes are on the crystal's structure and ground state.", "In our tests on thirteen oxides of pentavalent V, the gap in r²SCAN was from 13% narrower than the measured one to 30% wider, and more often wider."], "structure": {"cell": {"a": 5.79, "c": 21.344}, "sites": [["Ba", "3a", 0, 0, 0], ["Ba", "6c", 0, 0, 0.2051], ["V", "6c", 0, 0, 0.4072], ["O", "6c", 0, 0, 0.3276], ["O", "18h", 0.161, 0.839, 0.5657]], "relaxed_in": "r²SCAN", "starting_structure": "a measured one from the Crystallography Open Database"}, "values": {"binding_energy_from_the_valence_band_top_eV": 513.56, "counted_from": "the valence band's top"}, "ground_state": {"method": "r²SCAN", "program": "dft", "energy_above_hull_meV_per_atom": 0, "magnetic_order": "none"}, "notes_on_the_results": {"notes": ["The same calculation in plain r²SCAN gives 516.72 eV. Part of that difference is the core's own, and alike in all of the element's crystals."]}, "run_times": {"this_property": ["HSE06 single point (13 atoms, 36 k-points): 12 s on 16 vCPUs (Intel Xeon).", "r²SCAN DFPT permittivity and Born charges with their ground state (13 atoms, 4×4×4 k-mesh, 4×4×4 k-mesh for the density and further k-points of its own for the field's response): 6 s on 16 vCPUs (AMD EPYC).", "pydefect, image-charge correction: 2 s on 4 vCPUs (Intel Xeon).", "HSE06 ΔSCF core-level binding energy from a ground state and a spin-polarised core-hole run (52 atoms, 9 k-points): 15 min on 16 vCPUs (AMD EPYC).", "r²SCAN single point (13 atoms, 36 k-points): 5 s on 4 vCPUs (AMD EPYC).", "r²SCAN ΔSCF core-level binding energy from a ground state and a spin-polarised core-hole run (52 atoms, 9 k-points): 48 s on 16 vCPUs (AMD EPYC).", "Together these used 4.3 vCPU-hours."]}}